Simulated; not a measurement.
{"formula": "RbMgMoF6", "space_group": "Imma", "property": "refractive index and optical absorption", "method": {"name": "r²SCAN+U by independent particles, moved to HSE06's gap, without excitons, local fields, phonons or spin–orbit coupling", "program": "dft", "known_error": "We have no test on magnets, and in our tests on 54 other crystals with direct gaps over 1.2 eV, it missed the refractive index measured below the gap by 3% on average."}, "notes": ["In a magnet one shift for all transitions is crude, and those within an ion's own shell, which colour many such crystals, are missing.", "The onsets share the error of HSE06's gap. In our one test on a magnet of a 4d or 5d metal HSE06's gap was about 2 eV wider than the measured one, and in 44 magnetic insulators of 3d metals it missed by 0.7 eV on average.", "The remaining notes are on the crystal's structure and ground state.", "The gap in r²SCAN+U may be too narrow, but a U on Mo or W can also open a gap in a crystal that is really a metal.", "r²SCAN+U can choose the wrong magnetic order, or give one to a crystal that really has none."], "caution": "Some of these results are doubtful; see the notes after them.", "structure": {"cell": {"a": 7.36, "b": 7.525, "c": 10.538}, "sites": [["Rb", "4e", 0, 0.25, 0.5719], ["Mg", "4c", 0.25, 0.25, 0.25], ["Mo", "4a", 0, 0, 0], ["F", "4e", 0, 0.25, 0.2982], ["F", "4e", 0, 0.25, 0.9146], ["F", "16j", 0.2121, 0.0627, 0.1181]], "relaxed_in": "r²SCAN+U (U = 2.7 eV on Mo)", "starting_structure": "a calculated one from the Alexandria database"}, "values": {"refractive_index_at_long_wavelengths": 1.47, "electronic_permittivity": 2.18, "refractive_index_at_589_nm": 1.49, "refractive_index_at_589_nm_by_polarisation": {"along a": 1.49, "along b": 1.48, "along c": 1.48}, "birefringence_at_long_wavelengths": 0.016, "birefringence_at_589_nm": 0.017, "abbe_number": 63, "onset_of_direct_absorption_at_1_per_μm_eV": 4.97, "onset_above_band_gap_eV": 1.18, "onset_of_direct_absorption_at_10_per_μm_eV": 7.92, "direct_absorption_at_589_nm_per_μm": 0, "efficiency_of_an_ideal_solar_cell_0.5_μm_thick_by_direct_absorption_percent": 0.0}, "ground_state": {"method": "r²SCAN+U", "program": "dft", "energy_above_hull_meV_per_atom": 0, "magnetic_order": "ferromagnetic", "kind_of_order_is_decided_in_this_method": false}, "notes_on_the_results": {"notes": ["Every transition is moved up by 0.04 eV, which makes the least direct gap 4.10 eV, as in HSE06. The band gap in HSE06 is 3.79 eV, and without a phonon or the flip of a spin nothing is absorbed between the two.", "The transition across r²SCAN+U's least direct gap, at Γ, is forbidden or nearly so: its Kane energy 2|p|²/m is under 0.01 eV. No transition at that point up to 3.0 eV higher has a mean Kane energy of 1 eV.", "Direct absorption that is under 1 per μm, but can still matter in a thick piece, begins at the least direct gap of 4.10 eV.", "Some polarisation reaches 1 per μm at 4.63 eV, but from 6.40 to 7.02 eV none does, and only at 7.35 eV do they all. By axis, it is first reached at 7.35 eV along a, 4.63 eV along b and 7.09 eV along c. In between, the strongest absorption falls back to 0.38 per μm, at 6.84 eV.", "Up to 11 eV, the mean ε₂, smoothed by 0.1 eV, has peaks of 2.0 at 9.0 eV and 2.2 at 9.8 eV.", "A weaker band lies below the main absorption, and the onset at 1 per μm may be either's.", "The remaining notes are on the crystal's structure and ground state.", "The magnetic order is undecided, since the lowest states are too close to rank with confidence.", "The gap depends on the order: in r²SCAN+U and on the same k-points, another state, with opposed spins and no net moment, has a gap that is 0.05 eV wider."]}, "run_times": {"this_property": ["HSE06 single point with band energies (18 atoms, 16 k-points, bands at 3 k-points, spin-polarised): 36 s on 16 vCPUs (Intel Xeon).", "PBEsol+U single point (18 atoms, 2×2×2 k-mesh, spin-polarised): 6 s on 4 vCPUs (Intel Xeon).", "HSE06 single point (18 atoms, 16 k-points, spin-polarised): 25 s on 16 vCPUs (Intel Xeon).", "r²SCAN+U single point with independent-particle optics (18 atoms, 128 k-points, 148 bands, k·p interpolation between the k-points, spin-polarised): 76 s on 16 vCPUs (Intel Xeon).", "r²SCAN+U single point with independent-particle optics (18 atoms, 128 k-points, 1 k-point for the optics, 44 empty bands, spin-polarised): 38 s on 16 vCPUs (Intel Xeon).", "Together these used 47 vCPU-minutes."]}}